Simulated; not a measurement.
{"formula": "LaNiPdSb2", "space_group": "P4/nmm", "property": "plasma frequency and Fermi velocity", "method": {"name": "r²SCAN", "program": "The DFT code and BoltzTraP2 26.3.1", "known_error": "In our tests on 28 metals, its plasma frequencies missed the measured ones by 13% in the median and were mostly too high, most of all in the magnets Fe and FeSn, at 1.7 and 2.6 times the measured."}, "notes": ["BoltzTraP2 interpolated the bands from 605 irreducible k-points. The sums over the Fermi surface are at 300 K, without spin–orbit coupling. The plasma frequency is Drude's, unscreened. All electrons are taken to have one mean free path λ, which isn't calculated. Correlations that make electrons heavier are left out."], "structure": {"origin_choice": 2, "cell": {"a": 4.544, "c": 10.541}, "sites": [["La", "2c", 0.25, 0.25, 0.2283], ["Ni", "2a", 0.75, 0.25, 0], ["Pd", "2c", 0.25, 0.25, 0.6373], ["Sb", "2b", 0.75, 0.25, 0.5], ["Sb", "2c", 0.25, 0.25, 0.8867]], "relaxed_in": "r²SCAN", "starting_structure": "a calculated one from the Open Quantum Materials Database"}, "values": {"plasma_frequency_eV": 3.46, "rms_fermi_velocity_1e5_m_per_s": 4.8, "resistivity_times_mean_free_path_1e-16_ohm_m2": 21.7, "lowest_plasma_frequency_eV": 2.58, "highest_plasma_frequency_eV": 3.82, "resistivity_times_mean_free_path_along_best_axis_1e-16_ohm_m2": 17.8, "resistivity_times_mean_free_path_along_worst_axis_1e-16_ohm_m2": 38.9}, "ground_state": {"method": "r²SCAN", "program": "dft", "energy_above_hull_meV_per_atom": 61, "magnetic_order": "none"}, "notes_on_the_results": {"notes": ["The plasma frequency is 3.82 eV in the ab plane and 2.58 along c, with a root mean square of 3.46. On their own k-mesh, these sums have 0.43 states per eV and atom at the Fermi level.", "The resistivity times λ is 17.8 × 10⁻¹⁶ Ω m² in the ab plane and 38.9 along c, with a harmonic mean of 21.7.", "The remaining notes are on the crystal's structure and ground state.", "The crystal lies 61 meV per atom above another structure of this formula, one from OQMD in space group P4/nmm too but with its atoms arranged differently."]}, "run_times": {"this_property": ["r²SCAN single point with band energies (10 atoms, 196 k-points, bands at 42 k-points): 24 s on 4 vCPUs (Intel Xeon).", "r²SCAN single point with band energies, 6 runs (10 atoms, 196 k-points): from 12 s (bands at 105 k-points) to 50 s (bands at 320 k-points) on 16 vCPUs (Intel Xeon), summing to 2.9 min.", "BoltzTraP2, band interpolation and Boltzmann transport, 4 runs (10 atoms): from 2 s (6 bands, 42 irreducible k-points) to 6 s (7 bands, 605 irreducible k-points) on 4 vCPUs (AMD EPYC), summing to 15 s.", "Together these used 48 vCPU-minutes."]}}